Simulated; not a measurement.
{"formula": "K2PdS2", "space_group": "Immm", "property": "electric field gradients and quadrupole couplings", "method": {"name": "r²SCAN", "program": "dft", "known_error": "In our tests on 74 crystals, 83 quadrupole couplings of various elements lay typically 10% from the measured ones, and within 25% four times in five, though small ones can be far off."}, "notes": ["The gradients are for atoms at rest. Vzz is the tensor's principal value of largest size. A coupling is the size of eQVzz/h, for the isotope's tabulated quadrupole moment Q (Stone, IAEA, INDC(NDS)-0833, 2021).", "The remaining notes are on the crystal's structure and ground state.", "The gap in r²SCAN is typically 20 to 30% too narrow, by our tests."], "caution": "Some of these results are doubtful; see the notes after them.", "values": {"sites": {"K": {"Vzz_1e21_V_per_m2": 1.56, "asymmetry": 0.39, "Vzz_axis": "along a (towards a neighbouring K)", "isotope": "39K", "quadrupole_coupling_size_MHz": 2.27, "highest_NQR_line_MHz": 1.16}, "Pd": {"Vzz_1e21_V_per_m2": null}, "S": {"Vzz_1e21_V_per_m2": -9.54, "asymmetry": 0.34, "isotope": "33S", "quadrupole_coupling_size_MHz": 16.0, "highest_NQR_line_MHz": 8.15}}}, "structure": {"cell": {"a": 3.614, "b": 7.143, "c": 9.363}, "sites": [["K", "4i", 0, 0, 0.3085], ["Pd", "2b", 0, 0.5, 0.5], ["S", "4g", 0, 0.2172, 0]], "relaxed_in": "r²SCAN", "starting_structure": "a calculated one from the Materials Project"}, "ground_state": {"method": "r²SCAN", "program": "dft", "energy_above_hull_meV_per_atom": 0, "magnetic_order": "none"}, "notes_on_the_results": {"notes": ["In 10²¹ V/m², Vzz comes out as −3.21 (asymmetry 0.89) at Pd. That isn't given as a value, since it's what is left of large parts that cancel, on which our codes have disagreed.", "Where the asymmetry is near 1, Vzz's sign and axis say little.", "The remaining notes are on the crystal's structure and ground state.", "Learned potentials relaxed some other structures of this formula and put them higher, and DFT didn't calculate them, so one may still be lower."]}, "run_times": {"this_property": ["r²SCAN single point with electric field gradients (5 atoms, 320 k-points): 6 s on 4 vCPUs (AMD EPYC)."]}}